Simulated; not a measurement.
{"formula": "La4RhSn2", "space_group": "P2_1/m", "property": "Bader charges", "method": {"name": "r²SCAN, with Bader's analysis of the density", "program": "our DFT code", "known_error": "In our tests on over 100 crystals, our DFT code's and VASP's mean charges of an element differed by 0.01 e in the median, and by about 0.3 e at most, in perchlorates, where our DFT code's match a calculation with all the electrons."}, "notes": ["Sites are numbered by element in the order of the structure's list, and are given only where an element's atoms differ by 0.05 e or more.", "A Bader charge is not an oxidation state: in a salt it's usually smaller, and in an alloy it also counts how the atoms share the space.", "Our own script averages the atoms' charges, and gives any maximum of the density on a bond between two like atoms of a non-metal or metalloid to those atoms.", "Electrons between the atoms, as in an electride, count as an atom's unless the density has a maximum there.", "The values leave out spin–orbit coupling."], "caution": "The crystal's structure or ground state is in some doubt; see the notes after the results.", "values": {"mean_charges_e": {"La": 1.21, "Rh": -1.45, "Sn": -1.7}, "charges_of_unlike_sites_e": {"La1": 1.34, "La2": 1.29, "La3": 1.11, "Sn1": -1.43, "Sn2": -1.97}, "mean_basin_volumes_Å3": {"La": 27.7, "Rh": 28.1, "Sn": 43.4}}, "structure": {"cell": {"a": 6.88, "b": 7.145, "c": 9.55, "beta": 105.7}, "sites": [["La", "2e", 0.1878, 0.25, 0.1009], ["La", "2e", 0.7488, 0.25, 0.6131], ["La", "4f", 0.2929, 0.0022, 0.747], ["Rh", "2e", 0.4765, 0.25, 0.3715], ["Sn", "2e", 0.1192, 0.25, 0.4345], ["Sn", "2e", 0.6868, 0.25, 0.9491]], "relaxed_in": "r²SCAN", "starting_structure": "a calculated one from the Alexandria database"}, "ground_state": {"method": "r²SCAN", "program": "our DFT code", "energy_above_hull_meV_per_atom": 83, "magnetic_order": "ferromagnetic", "kind_of_order_is_decided_in_this_method": false}, "notes_on_the_results": {"notes": ["The remaining notes are on the crystal's structure and ground state.", "The magnetic order is undecided, since the lowest states are too close to rank with confidence. DFT often gives a metal weak moments that the real one lacks, so this one's may not be real."]}, "run_times": {"this_property": ["Our DFT code, r²SCAN single point with Bader charges (14 atoms, 200 k-points, spin-polarised): 3.0 min on 16 vCPUs (Intel Xeon)."]}}